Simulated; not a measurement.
{"formula": "BaSr3Pd", "space_group": "Pmn2_1", "property": "relaxed structure and formation energy", "method": {"name": "r²SCAN+rVV10", "program": "dft", "known_error": "On layered crystals in our tests, it missed measured formation enthalpies by 0.08 eV per atom and volumes by 1.9% on average. Its competing phases and elements may have used any of our builds. Put on one zero, their energies agreed within 0.13 meV per atom in nine of ten, but about one magnetic run in fifty ended in another state."}, "notes": ["A learned potential took the relaxation's first steps, and DFT finished it. No distortion of lower symmetry was looked for, except any that an order of spins or orbitals brings, so the crystal may be unstable against one.", "The hull is built from a list of measured and predicted phases of these elements, in the same method. Most of those were relaxed by a learned potential and then loosely by DFT, which in a few left the potential's cell as it was.", "In our tests the cohesive energies of 22 transition metals missed by 0.4 eV per atom on average, and a compound carries its elements' errors in proportion.", "The states at the Fermi level are averaged over about 0.1 eV.", "A label such as Sr1 counts that element's sites, in the structure's order."], "caution": "Some of these results are doubtful; see the notes after them.", "structure": {"cell": {"a": 8.619, "b": 7.529, "c": 7.219}, "sites": [["Ba", "2a", 0, 0.167, 0], ["Sr", "2a", 0, 0.8229, 0.4869], ["Sr", "4b", 0.2489, 0.3405, 0.4915], ["Pd", "2a", 0, 0.5023, 0.2411]], "relaxed_in": "r²SCAN+rVV10", "before_relaxation": {"source": "a calculated one from the Alexandria database", "space_group": "Pmn2_1", "cell": {"a": 8.69, "b": 7.597, "c": 7.223}, "sites": [["Ba", "2a", 0, 0.1647, 0], ["Sr", "2a", 0, 0.8233, 0.4886], ["Sr", "4b", 0.249, 0.3406, 0.4929], ["Pd", "2a", 0, 0.5034, 0.2435]]}}, "values": {"formation_energy_eV_per_atom": -0.269, "energy_above_hull_meV_per_atom": 6, "cohesive_energy_eV_per_atom": 2.77, "band_gap_eV": 0.0, "states_at_fermi_level_per_eV_per_atom": 0.62, "unenhanced_sommerfeld_coefficient_mJ_per_K2_per_mol_of_atoms": 1.47, "density_g_per_cm3": 3.59, "volume_Å3_per_atom": 46.85, "magnetic_order": "ferromagnetic", "kind_of_order_is_decided_in_this_method": false, "net_moment_μB_per_formula_unit": 0.37, "dimensions_of_bonding": 2, "is_polar": true, "nearest_neighbours_Å": {"Sr–Pd": 3.0, "Ba–Pd": 3.07}, "neighbours": {"Ba": "1 Pd at 3.07 Å", "Sr1": "1 Pd at 3.00 Å", "Sr2": "2 Pd at 3.05 and 3.06 Å (134° apart)", "Pd": "5 Sr (1 at 3.00, 2 at 3.05 and 2 at 3.06 Å) and 1 Ba at 3.07 Å"}, "lowest_mixture_of_other_formulas": [{"formula": "Sr6Pd", "space_group": "Pnma", "share_of_atoms": 0.509, "formation_energy_eV_per_atom": -0.204, "structure_is_from": "Alexandria"}, {"formula": "Ba2SrPd", "space_group": "Immm", "share_of_atoms": 0.4, "formation_energy_eV_per_atom": -0.337, "structure_is_from": "Alexandria"}, {"formula": "Sr7Pd3", "space_group": "Pnma", "share_of_atoms": 0.091, "formation_energy_eV_per_atom": -0.401, "structure_is_by_analogy": true}], "energy_above_that_mixture_meV_per_atom": 6}, "notes_on_the_results": {"notes": ["The strongest bonds, judged by their lengths, form layers, and the shortest contact between those is Ba–Sr at 4.37 Å.", "The formation energy is relative to bcc Ba, fcc Sr (ferromagnetic in r²SCAN+rVV10, unlike the real metal; the moments lower that metal by about 8 meV per Sr atom) and fcc Pd (ferromagnetic in r²SCAN+rVV10, unlike the real metal; the moments lower that metal by about 10 meV per Pd atom).", "Another structure of this formula, one from OQMD in space group I4mm, lies 1 meV per atom below the crystal, which counts as a tie, and has nearly the same volume.", "The magnetic order is undecided, since no order with opposed spins was tried. DFT often gives a metal weak moments that the real one lacks, so this one's may not be real.", "The Ba–Sr contact of 4.37 Å isn't counted as a bond, but is at most 5% longer than the mean of the bonds in the metals Ba and Sr, so the crystal's bonding may well be three-dimensional after all."]}, "run_times": {"relaxation_and_ground_state": ["The learned potential PET-MAD, first guess at the structure, which DFT may not use (10 atoms): 10 s on 4 vCPUs (AMD EPYC).", "r²SCAN+rVV10 single point, 2 runs (10 atoms): 44 s (72 k-points, light settings) and 2.5 min (24 k-points, spin-polarised) on 4 vCPUs (Intel Xeon).", "r²SCAN+rVV10 single point, 2 runs (10 atoms, 72 k-points, spin-polarised, light settings): 15 to 41 s each on 16 vCPUs (AMD EPYC).", "r²SCAN+rVV10 relaxation, 4 runs (10 atoms): from 16 s (200 k-points, 2 steps) to 67 s (96 k-points, spin-polarised, 5 steps) on 16 vCPUs (AMD EPYC), summing to 2.6 min.", "r²SCAN+rVV10 single point with band energies (10 atoms, 200 k-points, bands at 126 k-points, spin-polarised): 70 s on 16 vCPUs (AMD EPYC).", "Together these used 89 vCPU-minutes."]}}